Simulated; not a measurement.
{"formula": "Sc6NiCu", "space_group": "I4/mmm", "property": "a calculation that gave no result", "of": {"calculation": "magnetocrystalline anisotropy", "settings": {"functional": "r2SCAN", "self-consistent": false}}, "method": {"name": "magnetocrystalline anisotropy, for the crystal as relaxed in r²SCAN", "program": "dft"}, "notes": ["The remaining notes are on the crystal's structure and ground state.", "r²SCAN can give a metal moments that are too large, or that the real one lacks, and can choose the wrong order."], "caution": "The crystal's structure or ground state is in some doubt; see the notes after the results.", "structure": {"cell": {"a": 4.565, "c": 15.983}, "sites": [["Sc", "4e", 0, 0, 0.2498], ["Sc", "8g", 0, 0.5, 0.0971], ["Ni", "2a", 0, 0, 0], ["Cu", "2b", 0, 0, 0.5]], "relaxed_in": "r²SCAN", "starting_structure": "a calculated one from the Alexandria database"}, "ground_state": {"method": "r²SCAN", "program": "dft", "energy_above_hull_meV_per_atom": 68, "magnetic_order": "antiferromagnetic", "kind_of_order_is_decided_in_this_method": false}, "notes_on_the_results": {"notes": ["The anisotropy is not settled, since the spins' response to spin–orbit coupling could not be solved.", "The remaining notes are on the crystal's structure and ground state.", "The magnetic order is undecided, since the lowest states are too close to rank with confidence."]}, "run_times": {"this_calculation": ["r²SCAN single point with force-theorem magnetic anisotropy, stopped by an error (16 atoms, 128 k-points, spin-polarised): 77 s on 16 vCPUs (Intel Xeon)."]}}